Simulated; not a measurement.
{"formula": "Ba6TeSe3S2", "space_group": "C2/m", "property": "phonon spectrum", "method": {"name": "harmonic phonons by finite displacements in r²SCAN+rVV10", "program": "The DFT code for the forces and phonopy 4.13 for the interpolation, with our own scripts for the force constants and sums", "known_error": "In our tests of r²SCAN on insulators without moments, the highest optical frequency at Γ, without any longitudinal shift, was typically 1.3% from the measured one (91 crystals) and the entropy at 298 K 1.2% (62), with nine in ten within about 6 and 4%, but one soft polar mode was 30% too low."}, "notes": ["The force constants are from frozen waves at 6 distinct wavevectors, on a superlattice that is at least 9 Å across.", "The LO–TO splitting is from Born charges and ε∞ found by perturbation theory with r²SCAN.", "The optical frequencies at Γ are without the shift of the longitudinal modes.", "On a superlattice under 10 Å across the displacements may be off by 5% or more, since it has few of the long waves on which they rest.", "The sums over the modes are given whether or not the crystal survives to each temperature, and leave out anharmonicity and thermal expansion.", "An instability between the calculated wavevectors could be missed, as could a weak one to a uniform strain.", "The Debye temperature is that of a Debye spectrum with the same mean frequency, and can lie far from the usual one, which rests on the sound waves.", "The dispersion's lines are in the reciprocal axes of the conventional cell, and run from Γ up to the wave that doubles the primitive cell. A point with * is interpolated, which is least sure for the lowest branches, and can make a real mode imaginary. At ζ = 0 the longitudinal modes have their shift for that direction. On a superlattice under 10 Å across, a low mode with * can be off by half or more, as one was in our test of HfVGe.", "Wavevectors q are in the reciprocal axes of the conventional cell.", "The values leave out spin–orbit coupling.", "The remaining notes are on the crystal's structure and ground state.", "The gap in r²SCAN+rVV10 is typically 20 to 30% too narrow, by our tests.", "With spin–orbit coupling a gap in r²SCAN+rVV10 is usually too narrow, so it needn't be nearer the real one than the gap without."], "values": {"has_imaginary_modes": false, "highest_frequency_cm-1": 216, "optical_frequencies_at_gamma_cm-1": [44, 44, 50, 51, 62, 62, 66, 66, 77, 89, 91, 98, 99, 101, 105, 106, 106, 107, 108, 115, 118, 119, 122, 131, 133, 134, 138, 143, 146, 164, 170, 181, 187], "highest_longitudinal_frequency_at_gamma_cm-1": 216, "frequencies_at_zone_boundary_cm-1": {"q = (1, 0, 0)": [28, 28, 28, 28, 53, 54, 61, 62, 66, 66, 67, 69, 78, 89, 89, 99, 101, 103, 104, 105, 106, 114, 116, 118, 126, 130, 132, 134, 137, 143, 144, 146, 171, 178, 189, 210], "q = (0, 0, 1/2)": [34, 36, 44, 48, 56, 59, 62, 65, 66, 66, 69, 70, 75, 80, 92, 94, 96, 99, 100, 104, 106, 112, 114, 120, 127, 129, 133, 134, 142, 144, 146, 147, 171, 182, 193, 209], "q = (1, 0, 1/2)": [45, 48, 51, 51, 54, 59, 59, 61, 65, 71, 72, 74, 78, 84, 85, 89, 91, 95, 99, 100, 102, 108, 114, 125, 126, 130, 133, 134, 136, 144, 146, 163, 167, 174, 200, 212], "q = (1/2, 1/2, 0)": [51, 52, 60, 62, 65, 66, 66, 69, 74, 75, 76, 87, 88, 89, 90, 100, 104, 104, 106, 109, 109, 111, 116, 119, 121, 123, 131, 134, 137, 142, 151, 152, 161, 164, 185, 189], "q = (1/2, 1/2, 1/2)": [54, 59, 63, 63, 65, 67, 69, 71, 73, 77, 77, 85, 86, 95, 96, 98, 99, 102, 104, 107, 110, 112, 117, 119, 122, 127, 129, 132, 136, 142, 151, 152, 161, 164, 185, 185]}, "dispersion_cm-1": {"(ζ, 0, 0)": {"ζ = 0": [0, 0, 0, 44, 44, 50, 51, 62, 63, 66, 66, 77, 89, 93, 98, 101, 102, 105, 106, 106, 108, 115, 117, 119, 119, 122, 133, 133, 134, 143, 146, 149, 170, 175, 187, 214], "ζ = 1/2*": [15, 15, 36, 38, 39, 52, 53, 60, 64, 66, 66, 76, 89, 91, 94, 98, 101, 102, 103, 106, 109, 111, 118, 120, 125, 127, 131, 134, 134, 144, 146, 147, 170, 177, 188, 212], "ζ = 1": [28, 28, 28, 28, 53, 54, 61, 62, 66, 66, 67, 69, 78, 89, 89, 99, 101, 103, 104, 105, 106, 114, 116, 118, 126, 130, 132, 134, 137, 143, 144, 146, 171, 178, 189, 210]}, "(0, ζ, 0)": {"ζ = 0": [0, 0, 0, 44, 44, 50, 51, 62, 62, 66, 66, 77, 89, 91, 99, 101, 105, 106, 106, 107, 108, 110, 115, 118, 119, 122, 131, 133, 137, 138, 146, 164, 170, 181, 187, 202], "ζ = 1/2*": [55, 55, 56, 64, 64, 66, 66, 66, 73, 73, 76, 88, 88, 90, 92, 101, 103, 105, 105, 109, 111, 112, 114, 118, 121, 125, 130, 133, 137, 142, 151, 152, 161, 163, 185, 188], "ζ = 1": [28, 28, 28, 28, 53, 54, 61, 62, 66, 66, 67, 69, 78, 89, 89, 99, 101, 103, 104, 105, 106, 114, 116, 118, 126, 130, 132, 134, 137, 143, 144, 146, 171, 178, 189, 210]}, "(0, 0, ζ)": {"ζ = 0": [0, 0, 0, 44, 44, 50, 51, 62, 62, 66, 66, 77, 89, 91, 98, 101, 101, 105, 106, 107, 108, 112, 118, 119, 122, 123, 133, 134, 137, 143, 146, 146, 170, 176, 187, 211], "ζ = 1/4*": [18, 25, 34, 49, 51, 53, 55, 60, 60, 67, 67, 79, 81, 89, 91, 99, 101, 102, 104, 107, 109, 111, 115, 118, 124, 129, 131, 134, 140, 144, 146, 146, 170, 180, 190, 210], "ζ = 1/2": [34, 36, 44, 48, 56, 59, 62, 65, 66, 66, 69, 70, 75, 80, 92, 94, 96, 99, 100, 104, 106, 112, 114, 120, 127, 129, 133, 134, 142, 144, 146, 147, 171, 182, 193, 209]}}, "density_of_states": {"bin_width_cm-1": 20, "percent_of_modes": [0, 2, 11, 20, 13, 21, 14, 7, 6, 5, 1]}, "mean_frequency_cm-1": 105, "mean_frequency_by_element_cm-1": {"Ba": 86, "Te": 95, "Se": 109, "S": 161}, "debye_temperature_of_the_mean_frequency_K": 202, "widest_gap_cm-1": 0, "zero_point_energy_meV_per_atom": 19.5, "vibrational_free_energy_meV_per_atom": {"50 K": 18, "100 K": 11, "200 K": -17, "298 K": -58, "600 K": -226, "1000 K": -509}, "vibrational_entropy_J_per_K_mol_atoms": {"50 K": 7.3, "100 K": 19.1, "200 K": 34.6, "298 K": 44.2, "600 K": 61.4, "1000 K": 74.1}, "isochoric_heat_capacity_J_per_K_mol_atoms": {"50 K": 12.8, "100 K": 20.4, "200 K": 23.6, "298 K": 24.3, "600 K": 24.8, "1000 K": 24.9}, "isochoric_specific_heat_at_298_K_J_per_g_K": 0.233, "mean_on_site_force_constant_N_per_m": {"Ba": 68, "Te": 75, "Se": 59, "S": 51}, "rms_displacement_along_one_axis_at_298_K_Å": {"Ba": 0.105, "Te": 0.102, "Se": 0.107, "S": 0.111}, "rms_displacement_along_one_axis_at_0_K_Å": {"Ba": 0.04, "Te": 0.04, "Se": 0.047, "S": 0.059}, "rms_displacement_by_axis_at_298_K_Å": {"Ba": {"a": 0.106, "b": 0.104, "c": 0.104}, "Te": {"a": 0.105, "b": 0.102, "c": 0.099}, "Se": {"a": 0.108, "b": 0.107, "c": 0.107}, "S": {"a": 0.11, "b": 0.111, "c": 0.112}}}, "structure": {"cell": {"a": 20.36, "b": 4.671, "c": 9.36, "beta": 103.25}, "sites": [["Ba", "4i", 0.1692, 0, 0.5786], ["Ba", "4i", 0.1714, 0, 0.0923], ["Ba", "4i", 0.4971, 0, 0.7367], ["Te", "2a", 0, 0, 0], ["Se", "2c", 0, 0, 0.5], ["Se", "4i", 0.3349, 0, 0.169], ["S", "4i", 0.3315, 0, 0.6632]], "relaxed_in": "r²SCAN+rVV10", "starting_structure": "a calculated one from the Alexandria database"}, "ground_state": {"method": "r²SCAN+rVV10", "program": "dft", "energy_above_hull_meV_per_atom": 25, "magnetic_order": "none"}, "notes_on_the_results": {"notes": ["The zone's boundary is listed only where a wave doubles the cell. The softest mode there has 58% of its kinetic energy on Ba, 23% on Te and 17% on Se.", "The spectrum has no gap wider than 6 cm⁻¹."]}, "run_times": {"this_property": ["r²SCAN+rVV10 single point, 106 runs: from 10 s (12 atoms, 80 k-points) to 40 s (24 atoms, 40 k-points) on 16 vCPUs (AMD EPYC), summing to 48 min.", "r²SCAN DFPT permittivity and Born charges with their ground state (12 atoms, 36 k-points, further k-points of its own for the field's response): 44 s on 16 vCPUs (AMD EPYC).", "phonopy, phonon spectrum and thermal properties from given force constants (12 atoms): 7 s on 4 vCPUs (Intel Xeon).", "phonopy, phonon density of states from given force constants (12 atoms): 3 s on 4 vCPUs (Intel Xeon).", "phonopy, phonon dispersion from given force constants (12 atoms): 1 s on 4 vCPUs (Intel Xeon).", "Together these used 13 vCPU-hours."]}}